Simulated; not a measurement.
{"formula": "AgCd2GaO4", "space_group": "I-42m", "property": "surface energy and work function", "of": {"face": "(1 1 0)", "terminations": ["AgGaO2, with O at 1.53 Å beneath it as cut", "O, with 2 Cd at 0.31 Å beneath it as cut"]}, "method": {"name": "r²SCAN on a slab", "program": "dft", "known_error": "In our r²SCAN tests, work functions were 0.2 eV too low on average and up to 0.7 (37 faces of 16 crystals), and five elements' mean surface energies within 21% of measurement; compounds' are untested."}, "notes": ["The surface stress is rough: in our test on one face of a metal, it went from 0.8 to 1.9 N/m with the mesh and the thickness.", "The cut breaks 6.2 Cd–O (2.19 Å), 3.1 Ag–O (2.38 Å) and 3.1 Ga–O (1.85 Å) bonds per nm², for the two new faces together.", "The slab's two sides differ, so its energy and stress are their means, and any pair of numbers is in the order of the terminations.", "The slab is bare and stoichiometric. A learned potential (PET-OMat) chose its cut and starting positions, from which r²SCAN relaxed it, with its middle held. A reconstruction may have been missed, and no other thickness was tried.", "The remaining notes are on the crystal's structure and ground state.", "r²SCAN puts Cu's and Ag's filled d levels too high, so such a compound's gap is typically 0.8 to 1.5 eV too narrow, and can close."], "caution": "Some of these results are doubtful; see the notes after them.", "values": {"mean_surface_energy_J_per_m2": 1.04, "work_function_eV": null, "mean_tensile_surface_stress_averaged_over_directions_N_per_m": -0.2, "outer_atoms_move_out_from_slab_middle_A": [{"Ag": -0.04, "O": -0.01, "Ga": -0.28}, {"O": 0.12}]}, "structure": {"cell": {"a": 5.182, "c": 8.828}, "sites": [["Ag", "2a", 0, 0, 0], ["Cd", "4d", 0, 0.5, 0.25], ["Ga", "2b", 0, 0, 0.5], ["O", "8i", 0.2083, 0.2083, 0.382]], "relaxed_in": "r²SCAN", "starting_structure": "a calculated one, made by putting other elements into a structure from the Materials Project or the Crystallography Open Database and relaxing it with the learned potential PET-OMat", "slab": {"atoms": 24, "thickness_A": 11.0, "surface_cell": {"a": 5.74, "b": 5.74, "gamma": 100.6}}}, "ground_state": {"method": "r²SCAN", "program": "dft", "energy_above_hull_meV_per_atom": 80, "magnetic_order": "none"}, "notes_on_the_results": {"notes": ["The crystal has next to no gap, but the slab has one of 0.54 eV, and its Fermi level is taken at the middle of that. So its levels are unreliable, and aren't given as values."]}, "run_times": {"this_property": ["The learned potential PET-OMat, first guess at the structure, which DFT may not use (8 atoms): 8 s on 4 vCPUs (Intel Xeon).", "The learned potential PET-OMat, screening and relaxations of candidate slabs, 3 runs (at most 112 atoms): from 88 s (1 face) to 13 min (13 faces) on 16 vCPUs (AMD EPYC), summing to 17 min.", "r²SCAN relaxation in a fixed cell, 3 runs (cell with vacuum): from 68 s (24 atoms, 49 k-points, 6 steps) to 4.8 min (48 atoms, 28 k-points, 13 steps) on 16 vCPUs (AMD EPYC), summing to 7.4 min.", "r²SCAN single point, 4 runs: from 45 s (24 atoms, 100 k-points, cell with vacuum) to 1.9 min (48 atoms, 66 k-points, cell with vacuum) on 16 vCPUs (AMD EPYC), summing to 5.0 min.", "r²SCAN single point, 2 runs (8 atoms): 69 s (1,800 k-points) and 2.2 min (1,840 k-points) on 4 vCPUs (AMD EPYC).", "r²SCAN single point with band energies, 2 runs (cell with vacuum): 63 s (24 atoms, 100 k-points, bands at 24 k-points) and 1.9 min (32 atoms, 80 k-points, bands at 22 k-points) on 16 vCPUs (AMD EPYC).", "Together these used 8.7 vCPU-hours.", "These runs were for 3 cuts of its faces together."]}}